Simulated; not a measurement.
{"formula": "Na5Gd4Si4O16F", "space_group": "I-4", "property": "refractive index and optical absorption", "method": {"name": "r²SCAN by independent particles, moved to HSE06's gap, without excitons, local fields, phonons or spin–orbit coupling", "program": "dft", "known_error": "We have no test on magnets, and in our tests on 54 other crystals with direct gaps over 1.2 eV, it missed the refractive index measured below the gap by 3% on average."}, "notes": ["In a magnet one shift for all transitions is crude, and those within an ion's own shell, which colour many such crystals, are missing. r²SCAN misplaces the f levels of Gd, so the transitions from or to them are unreliable.", "The onsets share the error of HSE06's gap. In our tests on 19 crystals other than halides to which it gave over 6 eV, HSE06 missed the measured gap, mostly an edge of absorption, by 0.65 eV on average, and was usually too narrow.", "Coordinates of k are in the reciprocal axes of the conventional cell.", "The remaining notes are on the crystal's structure and ground state.", "The gap in r²SCAN is typically 20 to 30% too narrow, by our tests.", "r²SCAN can choose the wrong magnetic order, or give one to a crystal that really has none."], "caution": "The crystal's structure or ground state is in some doubt; see the notes after the results.", "values": {"refractive_index_at_long_wavelengths": 1.71, "electronic_permittivity": 2.91, "refractive_index_at_589_nm": 1.72, "refractive_index_at_589_nm_by_polarisation": {"across c": 1.73, "along c": 1.72}, "birefringence_at_long_wavelengths": 0.008, "birefringence_at_589_nm": 0.008, "abbe_number": 63, "onset_of_direct_absorption_at_1_per_μm_eV": 6.57, "onset_above_band_gap_eV": 0.06, "onset_of_direct_absorption_at_10_per_μm_eV": 6.86, "direct_absorption_at_589_nm_per_μm": 0, "efficiency_of_an_ideal_solar_cell_0.5_μm_thick_by_direct_absorption_percent": 0.0}, "structure": {"cell": {"a": 11.689, "c": 5.439}, "sites": [["Na", "2a", 0, 0, 0], ["Na", "8g", 0.0889, 0.3943, 0.4875], ["Gd", "8g", 0.1159, 0.8169, 0.4768], ["Si", "8g", 0.1031, 0.2474, 0.9893], ["O", "8g", 0.0345, 0.2101, 0.7413], ["O", "8g", 0.0482, 0.1851, 0.2287], ["O", "8g", 0.1079, 0.386, 0.0217], ["O", "8g", 0.2032, 0.7658, 0.062], ["F", "2b", 0, 0, 0.5]], "relaxed_in": "r²SCAN", "starting_structure": "a calculated one from the Materials Project"}, "ground_state": {"method": "r²SCAN", "program": "dft", "energy_above_hull_meV_per_atom": 0, "magnetic_order": "antiferromagnetic", "kind_of_order_is_decided_in_this_method": false}, "notes_on_the_results": {"notes": ["Every transition is moved up by 1.42 eV, which makes the least direct gap 6.55 eV, as in HSE06. The band gap in HSE06 is 6.51 eV, and without phonons nothing is absorbed between the two.", "The transition across r²SCAN's least direct gap, at a point near k = (0, 0, 0.14), is weak: its Kane energy 2|p|²/m is 0.07 eV, as a mean over polarisations (0.06 across c and 0.08 along c). That is summed over the 10 transitions within about 0.03 eV of the lowest. The first transition at that point whose mean Kane energy is 1 eV or more lies 1.52 eV higher.", "The polarisations' onsets lie close together: their spread, from where one reaches 1 per μm to where all do, is 0.03 eV.", "Up to 14 eV, the mean ε₂, smoothed, has peaks of 0.56 at 7.3 eV and 3.8 at 10.1 eV.", "The remaining notes are on the crystal's structure and ground state.", "The magnetic order is undecided, since the lowest states are too close to rank with confidence."]}, "run_times": {"this_property": ["HSE06 single point with band energies (30 atoms, 24 k-points, bands at 2 k-points, spin-polarised): 2.9 min on 16 vCPUs (AMD EPYC).", "r²SCAN single point with independent-particle optics, 2 runs (30 atoms, 160 k-points, spin-polarised): 2.8 min (1 k-point for the optics, 102 empty bands) and 19 min (131 empty bands) on 16 vCPUs (AMD EPYC).", "Together these used 6.7 vCPU-hours."]}}